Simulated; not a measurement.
{"formula": "C13H19Cl2NO", "space_group": "P-1", "property": "Bader charges", "method": {"name": "r²SCAN+rVV10, with Bader's analysis of the density", "program": "our DFT code", "known_error": "In our tests on over 100 crystals, our DFT code's and VASP's mean charges of an element differed by 0.01 e in the median, and by about 0.3 e at most, in perchlorates, where our DFT code's match a calculation with all the electrons."}, "notes": ["Sites are numbered by element in the order of the structure's list, and are given only where an element's atoms differ by 0.05 e or more.", "A Bader charge is not an oxidation state: in a salt it's usually smaller, and in an alloy it also counts how the atoms share the space.", "Our own script averages the atoms' charges, and gives any maximum of the density on a bond between two like atoms of a non-metal or metalloid to those atoms.", "The remaining notes are on the crystal's structure and ground state.", "In a crystal of molecules, the gap in r²SCAN+rVV10 was typically 35 to 45% narrower than by G₀W₀ in our tests."], "values": {"mean_charges_e": {"C": 0.11, "H": 0.1, "O": -1.18, "N": -1.09, "Cl": -0.5}, "charges_of_unlike_sites_e": {"C1": -0.04, "C2": 0.05, "C3": 0.0, "C4": -0.06, "C5": 0.0, "C6": -0.04, "C7": 0.0, "C8": 0.28, "C9": -0.04, "C10": 1.01, "C11": 0.31, "C12": -0.03, "C13": -0.04, "H1": 0.05, "H2": 0.11, "H3": 0.03, "H4": 0.09, "H5": 0.04, "H6": 0.08, "H7": 0.03, "H8": 0.07, "H9": 0.01, "H10": 0.09, "H11": 0.11, "H12": 0.03, "H13": 0.49, "H14": 0.04, "H15": 0.03, "H16": 0.03, "H17": 0.04, "H18": 0.03, "H19": 0.48, "Cl1": -0.23, "Cl2": -0.77}, "mean_basin_volumes_Å3": {"C": 9.5, "H": 6.1, "O": 18.2, "N": 9.5, "Cl": 31.5}}, "structure": {"cell": {"a": 7.624, "b": 7.918, "c": 11.505, "alpha": 81.37, "beta": 77.85, "gamma": 89.48}, "sites": [["C", "2i", 0.0229, 0.0231, 0.2491], ["C", "2i", 0.0827, 0.1995, 0.5377], ["C", "2i", 0.0963, 0.8072, 0.4012], ["C", "2i", 0.1368, 0.3858, 0.8137], ["C", "2i", 0.1482, 0.92, 0.2949], ["C", "2i", 0.1565, 0.9856, 0.6899], ["C", "2i", 0.2098, 0.0974, 0.5814], ["C", "2i", 0.2347, 0.7483, 0.85], ["C", "2i", 0.2536, 0.832, 0.9586], ["C", "2i", 0.2947, 0.8802, 0.7371], ["C", "2i", 0.3218, 0.469, 0.7639], ["C", "2i", 0.3372, 0.5566, 0.6351], ["C", "2i", 0.468, 0.3375, 0.7717], ["H", "2i", 0.0283, 0.4755, 0.8087], ["H", "2i", 0.0695, 0.1123, 0.1676], ["H", "2i", 0.1198, 0.2869, 0.7604], ["H", "2i", 0.0972, 0.7023, 0.8601], ["H", "2i", 0.1252, 0.3269, 0.9071], ["H", "2i", 0.1927, 0.7255, 0.4373], ["H", "2i", 0.1691, 0.9437, 0.9641], ["H", "2i", 0.2136, 0.7412, 0.0413], ["H", "2i", 0.2302, 0.6478, 0.628], ["H", "2i", 0.2877, 0.9305, 0.2486], ["H", "2i", 0.3479, 0.101, 0.5322], ["H", "2i", 0.3209, 0.4593, 0.5801], ["H", "2i", 0.3331, 0.528, 0.932], ["H", "2i", 0.3931, 0.8727, 0.9493], ["H", "2i", 0.3984, 0.6028, 0.259], ["H", "2i", 0.4536, 0.2415, 0.7152], ["H", "2i", 0.4557, 0.2743, 0.8643], ["H", "2i", 0.467, 0.6218, 0.5992], ["H", "2i", 0.4857, 0.6382, 0.8249], ["O", "2i", 0.4544, 0.9002, 0.6923], ["N", "2i", 0.3523, 0.5975, 0.8444], ["Cl", "2i", 0.1454, 0.336, 0.4025], ["Cl", "2i", 0.2708, 0.3716, 0.0943]], "relaxed_in": "r²SCAN+rVV10", "starting_structure": "a measured one from the Crystallography Open Database"}, "ground_state": {"method": "r²SCAN+rVV10", "program": "our DFT code", "energy_above_hull_meV_per_atom": 141, "magnetic_order": "none"}, "notes_on_the_results": {"notes": ["The remaining notes are on the crystal's structure and ground state.", "Its volume ends 8% smaller than in the measured structure from which it began. The calculation leaves out thermal and zero-point expansion."]}, "run_times": {"this_property": ["Our DFT code, r²SCAN+rVV10 single point with Bader charges (72 atoms, 72 k-points): 40 s on 16 vCPUs (AMD EPYC)."]}}